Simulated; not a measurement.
{"formula": "Bi2O(SeO4)2", "space_group": "P-1", "property": "refractive index and optical absorption", "method": {"name": "r²SCAN by independent particles, moved to HSE06's gap, without excitons, local fields, phonons or spin–orbit coupling", "program": "dft", "known_error": "In our tests on 54 crystals with direct gaps over 1.2 eV, it missed the refractive index measured below the gap by 3% on average, while Abbe numbers were about a quarter too high, and absorption near the edge was often only half the measured."}, "notes": ["If p, d or f levels of Bi form a band edge, spin–orbit coupling mixes them, which can brighten a weak or forbidden transition, though not one that parity forbids, and can shrink the spread between polarisations.", "The onsets share the error of HSE06's gap. In our tests on 56 compounds of Tl, Pb or Bi, HSE06 without spin–orbit coupling missed the measured gap by 0.5 eV on average, and was usually too wide.", "Coordinates of k are in the reciprocal axes of the conventional cell.", "The remaining notes are on the crystal's structure and ground state.", "With spin–orbit coupling a gap in r²SCAN is usually too narrow, so it needn't be nearer the real one than the gap without."], "caution": "Some of these results are doubtful; see the notes after them.", "values": {"refractive_index_at_long_wavelengths": 1.98, "electronic_permittivity": 3.91, "refractive_index_at_589_nm": 2.02, "refractive_index_at_589_nm_by_polarisation": {"at 36° from b": 2.01, "at 53° from c": 2.02, "at 26° from a": 2.04}, "birefringence_at_long_wavelengths": 0.024, "birefringence_at_589_nm": 0.029, "abbe_number": 29, "onset_of_direct_absorption_at_1_per_μm_eV": 4.6, "onset_above_band_gap_eV": 0.06, "onset_of_direct_absorption_at_10_per_μm_eV": 5.18, "direct_absorption_at_589_nm_per_μm": 0, "efficiency_of_an_ideal_solar_cell_0.5_μm_thick_by_direct_absorption_percent": 0.0}, "structure": {"cell": {"a": 6.997, "b": 11.549, "c": 14.632, "alpha": 79.22, "beta": 87.87, "gamma": 89.88}, "sites": [["Bi", "2i", 0.1557, 0.0075, 0.365], ["Bi", "2i", 0.1727, 0.4569, 0.8452], ["Bi", "2i", 0.2288, 0.1428, 0.8688], ["Bi", "2i", 0.2423, 0.3713, 0.6267], ["Bi", "2i", 0.3094, 0.2686, 0.0857], ["Bi", "2i", 0.3233, 0.6967, 0.6263], ["Se", "2i", 0.1861, 0.8182, 0.8125], ["Se", "2i", 0.196, 0.3191, 0.3291], ["Se", "2i", 0.259, 0.6621, 0.3993], ["Se", "2i", 0.2629, 0.9465, 0.1146], ["Se", "2i", 0.3185, 0.5771, 0.0795], ["Se", "2i", 0.3374, 0.0902, 0.5831], ["O", "2i", 0.0162, 0.7774, 0.8929], ["O", "2i", 0.0253, 0.3006, 0.4105], ["O", "2i", 0.0871, 0.5857, 0.3651], ["O", "2i", 0.0891, 0.887, 0.0673], ["O", "2i", 0.1007, 0.8711, 0.7082], ["O", "2i", 0.121, 0.3782, 0.2268], ["O", "2i", 0.145, 0.6307, 0.1359], ["O", "2i", 0.1787, 0.9876, 0.2108], ["O", "2i", 0.1769, 0.0206, 0.5299], ["O", "2i", 0.1804, 0.7928, 0.4112], ["O", "2i", 0.194, 0.3088, 0.7719], ["O", "2i", 0.2175, 0.1342, 0.6695], ["O", "2i", 0.23, 0.4634, 0.0362], ["O", "2i", 0.2348, 0.2813, 0.947], ["O", "2i", 0.2495, 0.5234, 0.6905], ["O", "2i", 0.2917, 0.1883, 0.3181], ["O", "2i", 0.3093, 0.701, 0.7914], ["O", "2i", 0.323, 0.5911, 0.5038], ["O", "2i", 0.3308, 0.9101, 0.8462], ["O", "2i", 0.3316, 0.0685, 0.0417], ["O", "2i", 0.379, 0.3924, 0.3588], ["O", "2i", 0.3912, 0.674, 0.988], ["O", "2i", 0.4211, 0.2063, 0.5125], ["O", "2i", 0.4356, 0.8512, 0.1385], ["O", "2i", 0.4436, 0.6715, 0.3259], ["O", "2i", 0.4915, 0.5243, 0.1476], ["O", "2i", 0.4931, 0.0043, 0.3791]], "relaxed_in": "r²SCAN", "starting_structure": "a guess, made by putting other elements into another crystal's structure, and relaxing or resizing it with learned potentials"}, "ground_state": {"method": "r²SCAN", "program": "dft", "energy_above_hull_meV_per_atom": 0, "magnetic_order": "none"}, "notes_on_the_results": {"notes": ["Every transition is moved up by 0.85 eV, which makes the least direct gap 4.57 eV, as in HSE06. The band gap in HSE06 is 4.54 eV, and without phonons nothing is absorbed between the two.", "The transition across r²SCAN's least direct gap, at the zone-boundary point k = (0.5, 0, 0), is forbidden or nearly so: its Kane energy 2|p|²/m is under 0.01 eV. The first transition at that point whose mean Kane energy is 1 eV or more lies 0.53 eV higher.", "Some polarisation reaches 1 per μm at 4.57 eV, and at 4.88 eV all of them do, a spread of 0.31 eV. The first polarisation lies at 30° from a and the last at 23° from b, 75° apart. In between, the strongest absorption falls back to 1.7 per μm, at 4.84 eV.", "Up to 12 eV, the mean ε₂, smoothed by 0.1 eV, has peaks of 5.6 at 7.0 eV and 3.7 at 10.9 eV.", "Spin–orbit coupling, which is left out, narrows the least direct gap by 0.50 eV, and may move the onsets by as much.", "The remaining notes are on the crystal's structure and ground state.", "The ground state's band edges weren't searched for again with spin–orbit coupling, so its gap with that may be too wide.", "Without spin–orbit coupling, a wide gap in r²SCAN of an oxide of Bi is typically within about 10% of the measured edge of absorption."]}, "run_times": {"this_property": ["HSE06 single point with band energies (78 atoms, 4 k-points, bands at 6 k-points): 64 s on 32 vCPUs (AMD EPYC).", "r²SCAN single point with independent-particle optics (78 atoms, 16 k-points, 590 bands, k·p interpolation between the k-points): 3.4 min on 16 vCPUs (AMD EPYC).", "r²SCAN single point with independent-particle optics (78 atoms, 16 k-points, 1 k-point for the optics, 136 empty bands): 84 s on 16 vCPUs (AMD EPYC).", "Together these used 1.8 vCPU-hours."]}}